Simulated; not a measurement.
{"formula": "MgMn2O(PO4)2", "space_group": "Pnma", "property": "orbital make-up of the electronic states", "method": {"name": "r²SCAN+U (U = 1.7 eV on Mn), with Löwdin's projections of the states", "program": "our DFT code", "known_error": "In our tests on eleven compounds of Cr to Ni, VASP's U, which acts on other orbitals than our DFT code's, gave the d states 1 to 9 points more of the valence edge, in one made the lowest empty state another band's, and moved the d states' centre up by up to 0.4 eV and the anion's p down by up to 0.6 in the five where those were compared, while another choice of orbitals often changes a share by 10 to 60% of itself."}, "notes": ["Our DFT code projects the states on free atoms' orbitals, made orthogonal by Löwdin's method, and our own script averages over energy, so counts and shares are approximate.", "A shell's centre is the mean energy of the middle 80% of its filled states, over all its element's atoms, and its marks are the means around their 10% and 90% points. Its count includes its share of the bonds, so a formally empty shell has one too.", "What a shell has below the lowest energy that is counted, as in the 2s bands of N, O and F, is left out, so its count can be short.", "Energies are from the valence-band top, and states are counted down to −12 eV. A shell may have gaps between its marks, so its centre is a mean and needn't be a level. Weight in a distant band can pull a mark far out, and the centre too.", "The U lowers the filled states of the shell that it acts on and raises the empty ones, so these figures depend on its size.", "The shares of the highest filled and the lowest empty state are means over any states that are degenerate with them. Those within 0.3 eV can differ, since a flatter band nearby can outweigh that state.", "The rest of the states lies in shells that aren't named, such as most elements' outer s, or in no orbital, as between the atoms. Most metals' empty p shells aren't projected on, so their neighbours' counts and shares take in part of that weight.", "The remaining notes are on the crystal's structure and ground state.", "In our tests on oxides, the gap in r²SCAN with a U missed measured ones by 0.5 eV on average, and was about as often too wide as too narrow.", "r²SCAN+U can choose the wrong magnetic order, or give one to a crystal that really has none."], "caution": "The crystal's structure or ground state is in some doubt; see the notes after the results.", "structure": {"cell": {"a": 14.216, "b": 6.166, "c": 7.303}, "sites": [["Mg", "4c", 0.2248, 0.25, 0.1404], ["Mn", "4a", 0, 0, 0], ["Mn", "4c", 0.1173, 0.25, 0.6446], ["P", "4c", 0.3033, 0.25, 0.5854], ["P", "4c", 0.4277, 0.25, 0.1186], ["O", "4c", 0.0452, 0.25, 0.8795], ["O", "4c", 0.2362, 0.25, 0.756], ["O", "4c", 0.2408, 0.25, 0.4149], ["O", "4c", 0.4764, 0.25, 0.3058], ["O", "4c", 0.4992, 0.25, 0.9669], ["O", "8d", 0.1419, 0.5596, 0.6045], ["O", "8d", 0.1391, 0.5377, 0.0975]], "relaxed_in": "r²SCAN+U (U = 1.7 eV on Mn)", "starting_structure": "a calculated one from the Alexandria database"}, "values": {"filled_shells": {"Mn 3d": {"electrons_per_atom": 4.9, "centre_eV": -3.79, "lower_mark_eV": -6.4, "upper_mark_eV": -1.1}, "P 3p": {"electrons_per_atom": 1.0, "centre_eV": -6.4, "lower_mark_eV": -7.6, "upper_mark_eV": -3.6}, "O 2p": {"electrons_per_atom": 5.1, "centre_eV": -4.08, "lower_mark_eV": -7.5, "upper_mark_eV": -1.6}}, "shares_within_0.3_eV_of_the_valence_band_top_percent": {"O 2p": 55, "Mn 3d": 40, "the rest": 4}, "shares_within_0.3_eV_of_the_conduction_band_bottom_percent": {"Mn 3d": 60, "O 2p": 29, "P 3p": 1, "the rest": 10}, "shares_of_the_highest_filled_state_percent": {"O 2p": 57, "Mn 3d": 39, "the rest": 4}, "shares_of_the_lowest_empty_state_percent": {"Mn 3d": 63, "O 2p": 24, "P 3p": 2, "the rest": 11}, "other_spins_edge_below_the_valence_band_top_eV": 1.14, "other_spins_edge_above_the_conduction_band_bottom_eV": 2.26, "top_and_bottom_have_opposite_spins": false}, "ground_state": {"method": "r²SCAN+U", "program": "our DFT code", "energy_above_hull_meV_per_atom": 47, "magnetic_order": "ferromagnetic", "kind_of_order_is_decided_in_this_method": false}, "notes_on_the_results": {"notes": ["The remaining notes are on the crystal's structure and ground state.", "The magnetic order is undecided, since the lowest states are too close to rank with confidence.", "The electrons with a U may settle in several states, and this is the lowest that a search found in this cell."]}, "run_times": {"this_property": ["Our DFT code, r²SCAN+U single point with density of states (56 atoms, 60 k-points, 288-point k-mesh for the density of states, spin-polarised): 17 min on 16 vCPUs (Intel Xeon)."]}}